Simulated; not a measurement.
{"formula": "NaGdCr2O8", "space_group": "I-4m2", "property": "band gap", "method": {"name": "HSE06, without phonons or spin–orbit coupling", "program": "dft", "known_error": "We have no test on chromates, and in our tests on 35 oxides of other early transition metals with wide gaps, HSE06 lay 1.0 eV above the measured edge of absorption on average."}, "notes": ["The chromate ion also absorbs light below this gap, by an excitation within the ion, so the gap is no edge of absorption.", "HSE06 with spin–orbit coupling isn't set up here for magnets.", "The remaining notes are on the crystal's structure and ground state.", "r²SCAN can choose the wrong magnetic order, or give one to a crystal that really has none."], "caution": "The crystal's structure or ground state is in some doubt; see the notes after the results.", "structure": {"cell": {"a": 7.203, "c": 6.23}, "sites": [["Na", "2a", 0, 0, 0], ["Gd", "2c", 0, 0.5, 0.25], ["Cr", "2b", 0, 0, 0.5], ["Cr", "2d", 0, 0.5, 0.75], ["O", "8i", 0.1841, 0, 0.6545], ["O", "8i", 0.3226, 0, 0.0849]], "relaxed_in": "r²SCAN", "starting_structure": "a calculated one, made by putting other elements into a structure from the Materials Project or the Crystallography Open Database and relaxing it with the learned potential PET-OMat"}, "values": {"band_gap_eV": 3.51, "gap_type": "direct", "valence_top_at": "Γ", "conduction_bottom_at": "Γ", "least_direct_gap_eV": 3.51, "band_gap_with_spin_orbit_eV": null}, "ground_state": {"method": "r²SCAN", "program": "dft", "energy_above_hull_meV_per_atom": 0, "band_gap_eV": 2.45, "magnetic_order": "ferromagnetic", "kind_of_order_is_decided_in_this_method": false}, "notes_on_the_results": {"notes": ["Both edges belong to the majority spin.", "The remaining notes are on the crystal's structure and ground state.", "The magnetic order is undecided, since the lowest states are too close to rank with confidence."]}, "run_times": {"this_property": ["HSE06 single point with band energies (12 atoms, 45 k-points, bands at 4 k-points, spin-polarised): 24 s on 16 vCPUs (Intel Xeon)."]}}